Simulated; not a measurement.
{"formula": "Tl2CoF6", "space_group": "C2/m", "property": "plasma frequency and Fermi velocity", "method": {"name": "r²SCAN+U (U = 2.3 eV on Co)", "program": "The DFT code and BoltzTraP2 26.3.1", "known_error": "In our tests on 28 metals, its plasma frequencies missed the measured ones by 13% in the median and were mostly too high, most of all in the magnets Fe and FeSn, at 1.7 and 2.6 times the measured."}, "notes": ["BoltzTraP2 interpolated the bands from 1154 irreducible k-points. The sums over the Fermi surface are at 300 K, without spin–orbit coupling. The plasma frequency is Drude's, unscreened. All electrons are taken to have one mean free path λ, which isn't calculated. Correlations that make electrons heavier are left out.", "These figures depend on the U, and this method can leave a real Mott insulator metallic.", "These are the figures of the magnetic order that is given, and can change much with that order.", "The remaining notes are on the crystal's structure and ground state.", "r²SCAN+U can choose the wrong magnetic order, or give one to a crystal that really has none.", "With a U, an order of the d orbitals can distort a crystal far more than it really does."], "caution": "Some of these results are doubtful; see the notes after them.", "structure": {"cell": {"a": 9.793, "b": 5.528, "c": 4.756, "beta": 103.09}, "sites": [["Tl", "4i", 0.3488, 0, 0.32], ["Co", "2a", 0, 0, 0], ["F", "4i", 0.1039, 0, 0.7254], ["F", "8j", 0.1348, 0.2446, 0.1965]], "relaxed_in": "r²SCAN+U (U = 2.3 eV on Co)", "starting_structure": "a calculated one from the Open Quantum Materials Database"}, "values": {"plasma_frequency_eV": 1.27, "rms_fermi_velocity_1e5_m_per_s": 1.88, "resistivity_times_mean_free_path_1e-16_ohm_m2": 57.7, "lowest_plasma_frequency_eV": 0.67, "highest_plasma_frequency_eV": 1.71, "resistivity_times_mean_free_path_along_best_axis_1e-16_ohm_m2": 33.8, "resistivity_times_mean_free_path_along_worst_axis_1e-16_ohm_m2": 195}, "ground_state": {"method": "r²SCAN+U", "program": "dft", "energy_above_hull_meV_per_atom": 160, "magnetic_order": "antiferromagnetic"}, "notes_on_the_results": {"notes": ["The plasma frequency is 1.71 eV along b, 1.22 normal to the ab plane and 0.67 along a, with a root mean square of 1.27. On their own k-mesh, these sums have 0.25 states per eV and atom at the Fermi level.", "The resistivity times λ is 33.8 × 10⁻¹⁶ Ω m² along b, 57.9 at 5° from the normal to the ab plane and 195 at 5° from a, with a harmonic mean of 57.7.", "In this method it has few carriers, whose number rests on a slight overlap of the bands, so these figures are only rough.", "The remaining notes are on the crystal's structure and ground state.", "The crystal's relaxation began in space group P-3m1 with 9 atoms in the primitive cell, and didn't keep that symmetry.", "The crystal comes out as a metal with its U, which suits insulators: a U favours moments, and an order of charges or orbitals that would open a gap can be missed."]}, "run_times": {"this_property": ["r²SCAN+U single point with band energies, 6 runs (18 atoms, 360 k-points, spin-polarised): from 93 s (bands at 155 k-points) to 2.4 min (bands at 577 k-points) on 16 vCPUs (Intel Xeon), summing to 12 min.", "BoltzTraP2, band interpolation and Boltzmann transport, 3 runs (18 atoms, 4 bands): from 2 s (155 irreducible k-points) to 5 s (1,154 irreducible k-points) on 4 vCPUs (AMD EPYC), summing to 9 s.", "Together these used 3.2 vCPU-hours."]}}